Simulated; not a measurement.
{"formula": "ZrTiV4", "space_group": "I-4m2", "property": "altermagnetism and spin splitting", "method": {"name": "r²SCAN", "program": "The DFT code and BoltzTraP2 26.3.1", "known_error": "Its classing of a given order agreed with a second analysis for all 137 antiferromagnets in our tests, and r²SCAN overstated the largest splitting by 40% in the one metal that we set against photoemission (Yang et al., arXiv:2405.12575)."}, "notes": ["The remaining notes are on the crystal's structure and ground state.", "r²SCAN can give a metal moments that are too large, or that the real one lacks, and can choose the wrong order."], "caution": "The crystal's structure or ground state is in some doubt; see the notes after the results.", "structure": {"cell": {"a": 5.224, "c": 7.024}, "sites": [["Zr", "2a", 0, 0, 0], ["Ti", "2c", 0, 0.5, 0.25], ["V", "8i", 0.263, 0, 0.3879]], "relaxed_in": "r²SCAN", "starting_structure": "a calculated one from the Alexandria database"}, "values": {"is_altermagnet": true, "largest_spin_moment_within_a_sphere_μB": 0.71, "wave_type": "d", "mean_splitting_in_the_top_1_eV_of_filled_states_eV": 0.058, "mean_splitting_in_the_bottom_1_eV_of_empty_states_eV": 0.083, "largest_splitting_in_those_filled_states_eV": 0.315, "largest_spin_polarisation_of_a_current_percent": 24, "is_clearly_below_other_sorts_of_order": false, "best_other_order_less_best_altermagnet_meV_per_magnetic_atom": -0.4}, "ground_state": {"method": "r²SCAN", "program": "dft", "energy_above_hull_meV_per_atom": 97, "magnetic_order": "antiferromagnetic", "kind_of_order_is_decided_in_this_method": false}, "notes_on_the_results": {"notes": ["In the calculated order, spins are parallel out to 2.48 Å, and opposed in all of the V–V pairs at 2.50 Å and in all at 2.61 Å. The real crystal's pattern can be another.", "It is an altermagnet, of d-wave type. No translation or inversion takes one spin's atoms to the other's, but a fourfold rotoinversion does. So the two spins' bands are split, with a sign that changes across two surfaces through Γ. Of the orders that were searched, the best that isn't an altermagnet lies within 4 meV per V of it, which is too close to rank. An order that alternates from cell to cell is no altermagnet. For each of the 3 distinct ways to double the cell, the one that is most like this order was also run, with no atom moved from this order's own relaxed structure. The lowest of those, which alternates across the (101) planes, lies within 4 meV per V of it, which is too close to rank. The energy that is given for the best other order counts the lowest of the doubled cells too.", "The splittings leave out spin–orbit coupling, and are between each band and the same band of the other spin at its k-point. A mean splitting is over a mesh of 1,009 k-points that is skewed to keep off the planes where symmetry allows no splitting. The largest splitting found in the top 1 eV of the filled states is 0.31 eV, between −0.07 and +0.24 eV from the Fermi level, at a point near k = (0.46, 0, 0.31). Bands are paired in order of energy, which understates a splitting where they cross. By BoltzTraP2, at 300 K and with one relaxation time for both spins, a current is polarised by up to 24%, one way along [0 1 0] and the other way along [1 0 0]. Here k is in the reciprocal axes of the conventional cell.", "Its class and wave type belong to the distorted crystal, and can be others in space group F-43m, with which the relaxation began.", "The remaining notes are on the crystal's structure and ground state.", "The crystal's relaxation began in space group F-43m with 6 atoms in the primitive cell, and didn't keep that symmetry.", "The magnetic order is undecided, since the lowest states are too close to rank with confidence.", "Against the structure on which the magnetic orders were first compared, the lowest one's relaxation strains the crystal by up to 2.9% and shifts atoms by up to 0.11 Å."]}, "run_times": {"this_property": ["r²SCAN single point with band energies (6 atoms, 10×10×10 k-mesh, bands at 504 k-points, spin-polarised): 32 s on 16 vCPUs (AMD EPYC).", "BoltzTraP2, band interpolation and Boltzmann transport for one spin (6 atoms, 8 bands, 343 irreducible k-points): 4 s on 16 vCPUs (AMD EPYC).", "r²SCAN single point (6 atoms, 8×8×8 k-mesh, spin-polarised): 34 s on 4 vCPUs (Intel Xeon).", "r²SCAN single point, 4 runs (12 atoms, 256 k-points, spin-polarised): 20 to 44 s each on 16 vCPUs, summing to 2.3 min.", "Together these used 49 vCPU-minutes."]}}